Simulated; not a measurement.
{"formula": "Y2CrN3", "space_group": "Immm", "property": "band gap", "method": {"name": "HSE06, without phonons or spin–orbit coupling", "program": "dft", "known_error": "In our tests HSE06 left no gap in two magnets that are measured to have one of about 1 eV or more."}, "notes": ["The calculation keeps the crystal's symmetry, so it could miss a gap that needs orbitals or charges to order, or atoms to pair.", "The remaining notes are on the crystal's structure and ground state.", "r²SCAN can give a metal moments that are too large, or that the real one lacks, and can choose the wrong order."], "values": {"band_gap_eV": 0.0}, "structure": {"cell": {"a": 3.348, "b": 3.665, "c": 12.665}, "sites": [["Y", "4i", 0, 0, 0.3461], ["Cr", "2a", 0, 0, 0], ["N", "2d", 0.5, 0, 0.5], ["N", "4i", 0, 0, 0.1636]], "relaxed_in": "r²SCAN", "starting_structure": "a calculated one from the Materials Project"}, "ground_state": {"method": "r²SCAN", "program": "dft", "energy_above_hull_meV_per_atom": 136, "band_gap_eV": 0.0, "magnetic_order": "antiferromagnetic"}, "run_times": {"this_property": ["HSE06 single point with band energies (12 atoms, 96 k-points, bands at 9 k-points, spin-polarised): 35 s on 16 vCPUs (AMD EPYC).", "PBEsol+U single point, 3 runs (12 atoms, 16 k-points, spin-polarised): 8 to 16 s each on 4 vCPUs (Intel Xeon), summing to 35 s.", "PBEsol+U search for the lowest filling of the orbitals (12 atoms, 16 k-points, spin-polarised, light settings): 17 s on 4 vCPUs (Intel Xeon).", "HSE06 single point (12 atoms, 96 k-points, spin-polarised): 19 s on 16 vCPUs (AMD EPYC).", "Together these used 18 vCPU-minutes."]}}